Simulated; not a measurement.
{"series": "recombinative desorption, as the crystal changes (reaction: Cl* + H* → HCl(g); face: (001)-2×1; cover of the other sites: H; site: neighbouring atoms of two dimers in one row; a guest atom: with one P atom as the first atom's partner in its dimer)", "what_changes": "the crystal", "about": "These values are gathered from the members' own records, and the series may have further members that aren't given here. A pair of members is compared in the methods that have both. The methods disagree on it if two put it in opposite orders, each by more than any stated margin, and it's otherwise too close to tell if one is within that margin. Signs are counted likewise. A percentage is null where the mean size is within the margin. Agreement between methods doesn't show that they're right.", "quantities": [{"quantity": "the reaction energy, in eV", "methods_and_checks": ["Plane-wave PAW DFT on slabs in the DFT code, with no zero-point terms. A learned potential proposed the structures, r²SCAN+rVV10 converged them, and any other method is a single point on those. This sort of step missed our check against measurements. Against 6 measured barriers to the desorption of H₂ from Si, Ge and diamond, and of HCl and HBr from Ge, with zero-point terms added and the lowest of our mechanisms for each, r²SCAN+rVV10 was off by 0.33 eV on average (15% of their mean size), and too high in 4. On the same structures the error was 0.34 eV (15%) in HSE06-D3(BJ), 0.43 eV (19%) in rev-vdW-DF2, 0.49 eV (21%) in RPBE. Of 8 differences over 0.3 eV between those cases, r²SCAN+rVV10 had the right sign in 8, and was off by 0.63 eV (39%) on average. Most of the references rest on desorption peaks with an assumed prefactor, and are uncertain by about 15%. The largest misses, on diamond, are each for one mechanism. RPBE has no dispersion term, so can put a state that dispersion binds, as it does a large adsorbed molecule, far too high. The methods' agreement is therefore also counted without it."], "members": [{"member": "Ge, at neighbouring atoms of two dimers in one row (Ge–Cl and Ge–H)", "r²SCAN+rVV10": 2.25, "HSE06-D3(BJ)": 2.24, "rev-vdW-DF2": 1.82, "RPBE": 1.54}, {"member": "Si, at neighbouring atoms of two dimers in one row (Si–Cl and Si–H)", "r²SCAN+rVV10": 3.21, "HSE06-D3(BJ)": 3.21, "rev-vdW-DF2": 3.14, "RPBE": 2.79}], "agreement": {"margin": 0.03, "all methods but RPBE": {"on_each_member's_sign": {"agree": 2, "disagree": 0}, "on_each_pair's_order": {"agree": 1, "disagree": 0}}, "all methods": {"on_each_member's_sign": {"agree": 2, "disagree": 0}, "on_each_pair's_order": {"agree": 1, "disagree": 0}}, "HSE06-D3(BJ) against r²SCAN+rVV10": {"on_each_member's_sign": {"agree": 2, "disagree": 0}, "on_each_pair's_order": {"agree": 1, "disagree": 0}, "mean_difference": -0.005, "mean_absolute_difference_as_percent_of_the_mean_size": 0.2, "mean_absolute_difference_in_changes_between_members_as_percent_of_their_mean_size": 1.0}, "rev-vdW-DF2 against r²SCAN+rVV10": {"on_each_member's_sign": {"agree": 2, "disagree": 0}, "on_each_pair's_order": {"agree": 1, "disagree": 0}, "mean_difference": -0.25, "mean_absolute_difference_as_percent_of_the_mean_size": 9.2, "mean_absolute_difference_in_changes_between_members_as_percent_of_their_mean_size": 37.5}, "RPBE against r²SCAN+rVV10": {"on_each_member's_sign": {"agree": 2, "disagree": 0}, "on_each_pair's_order": {"agree": 1, "disagree": 0}, "mean_difference": -0.565, "mean_absolute_difference_as_percent_of_the_mean_size": 20.7, "mean_absolute_difference_in_changes_between_members_as_percent_of_their_mean_size": 30.2}}}]}